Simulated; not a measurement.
{"subject": "A step of wet etching: the Si–N bond of Si(OSiH₃)₂(OH)–NHSiH₃, attacked in water by OH⁻, with 3 further water molecules", "context": "The cluster is a free molecule that stands for one site of silicon oxynitride, with no lattice to hold it. The etchant is met in TMAH, KOH and ammonia baths. Clusters and etchants are crossed systematically, so this needn't be a workable etch, and one step's rate isn't a film's etch rate.", "cluster_smiles": "O[Si:1](O[SiH3])(O[SiH3])[NH:2][SiH3]", "etchant_smiles": "[OH-:3]", "numbered_atoms": "1 is the centre, 2 leaves it, and 3 or an atom like it attacks. Protons on N, O, S and halogens are free to move, so the names are of the starting forms.", "total_charge": -1, "method": {"search": "A learned potential (OrbMol-v2), with a correction for the solvent that we fitted to DFT, searched at random for the complexes, intermediates and saddles, with protons passing directly or by way of the other molecules. It kept only paths on which the named etchant breaks the named bond, though a water may bind the centre too, and which leave the cluster's other bonds whole. So an attack by another of the molecules, on another bond or on a capping group may be faster. Most of that search ran on a quicker network that we taught to copy the potential, which then refined the lowest. All structures are closed shells, so no path by way of radicals, or of the solid's own electrons and holes, was searched.", "structures_and_vibrations": "B3LYP-D4 in PySCF, in a C-PCM continuum of water with SMD's radii (but at least 2 Å for metals), then converged the lowest candidates, followed each saddle downhill to both its ends by relaxations in short steps, and gave the vibrations, by differences of its forces. Its basis is def2-SVP on H to F, and def2-TZVP on heavier atoms without the main groups' f functions, with diffuse functions on N, chalcogens and halogens. Every structure, vibration and energy here is from DFT or beyond. ", "energies": "Final energies are single points by PySCF, in the def2-TZVPD basis with density fitting, in SMD's continuum of water at 25 °C, with SMD18's radii for Br and I and at least 2 Å for each metal. Elements past Kr have def2's scalar-relativistic core potentials, and there is no other relativity, no spin–orbit coupling and no counterpoise correction. The second continuum is C-PCM, with 1.2 times the van der Waals radii (1.32 Å for H, and at least 2.4 Å for metals) and no surface tensions. The values in a vacuum are on the same structures. There most ions with two or more negative charges don't bind their last electrons, which only the basis holds in. CCSD(T) is a composite estimate of its basis limit in a vacuum, with ωB97M-V's solvation energy added: Hartree–Fock in quadruple zeta, MP2's correlation extrapolated from triple and quadruple zeta (both by PySCF), and Psi4's DLPNO-CCSD(T) less its local MP2 in triple zeta, with its normal cut-offs, but for a tight one on pairs and looser ones on triples. The bases are jun-cc-pV(n+d)Z for H, B to F and Al to Cl, cc-pwCVnZ for the d block, and aug-cc-pwCVnZ less its highest diffuse shell for the heavier p block, with core potentials from Cu on. The d block's outer cores and the heavier p block's d shells are correlated, and other cores are frozen. On 14 small reactions of ours, the local approximation was 0.014 eV (0.6% of their mean size) from canonical CCSD(T) on average, and at most 0.04 eV (3%), and bound every complex a little too weakly.", "charges_and_bond_orders": "Charges, Wiberg's bond orders (both in intrinsic atomic orbitals) and frontier levels are ωB97M-V's in SMD. Atoms are numbered by their lines in that point's own structure, and angles are in degrees.", "free_energies": "A free energy adds to each method's energy the zero-point and thermal terms of a rigid rotor and harmonic oscillator, with Grimme's free-rotor entropy for soft modes, at 1 mol/L. Each state is the lowest arrangement that was found for it, with no symmetry number or entropy of conformers, so values are for one bond. Changes of conformer and of hydrogen bonds, the moves of protons away from an intermediate's centre or within the reactants' and products' complexes, and a metal's uptake of water are all taken to be fast.", "barriers_and_rates": "The barrier is the largest rise in free energy along the path, from the separate reactants, their complex, or any intermediate that is reached before that rise's top. B3LYP-D4, with estimated thermal terms, judges which minima off the path are so reached. But where such a minimum seemed deep enough to raise the barrier, and its way in lay within about 30 kJ/mol of that top, ωB97M-V at 25 °C settles it for all methods. Every method's barrier is along the path that is lowest by ωB97M-V, which needn't be its own lowest. Rates are Eyring's, with no tunnelling or recrossing. The continuum is that of pure water at 25 °C at every temperature, which is a rough stand-in for a hot or concentrated bath, and its own entropy is counted in the energy. Bringing molecules together costs a gas's entropy here, so a barrier from the separate reactants probably grows too fast with temperature, by roughly 15 kJ/mol in 100 K, and these rates give no reliable activation energy."}, "known_errors": "These calculations missed their check against measurements, in every method. On 31 measured rates of molecules in water, ωB97M-V's barriers are 13 kJ/mol (17%) off on average, which is over a hundredfold in rate. It orders 49 of 53 clearly different pairs of molecules' rates rightly, but its differences are about as far off as the measured ones are large. Against 19 etch rates of Si, Ge and their compounds, each taken as one site's barrier, it's 27 kJ/mol (30%) off, and orders only 16 of 21 clear pairs rightly, so it doesn't predict selectivities. Its 22 activation energies are 30 kJ/mol (51%) too low on average. No molecule tested an oxidation, fluoride's attack on Si, or any bond of Si or Ge but Si–O, and nothing tested HfO₂, ZrO₂, a low-k film or any III–V compound but AlN. For Si–N bonds, ωB97M-V's barriers are 38 kJ/mol (40%) too low on average against six etch rates of silicon nitride, and they wrongly make it faster than silica in dilute HF. Water's own path also runs in such a bath, so a barrier above water's doesn't mean that this etchant slows the step. In our own tests, three new searches in place of the one, with an earlier and less thorough way of following them up, moved 102 barriers by 4 kJ/mol (6%) on average, 13 of them by over 10, and by at most 26. Converging and vibrating the structures again in a triple-zeta basis on every atom moved 21 smaller cases' barriers by 1.2 kJ/mol (1.4%) on average, and by at most 4. The forces leave out the grid's response. Adding it, on a finer grid, moved 34 structures' free energies by 0.3 kJ/mol on average (0.4% of a typical barrier), and by at most 3.", "separate_reactants": {"about": "The zero of every level is the cluster alone at 1 mol/L, and the etchant together with its waters at 1 mol/L, each in the continuum.", "cluster": {"centre": "Si2", "centre's_charge": 1.91, "centre's_neighbours": [{"atoms": "Si2–N3", "group": "NH(Si), which leaves", "length_ang": 1.701, "bond_order": 0.78, "charge": -1.21, "hydrogen_bonds_accepted": 0}, {"atoms": "Si2–O1", "group": "OH", "length_ang": 1.638, "bond_order": 0.76, "charge": -0.9, "hydrogen_bonds_accepted": 0, "angle_from_the_leaving_atom": 113}, {"atoms": "Si2–O5", "group": "O(Si)", "length_ang": 1.63, "bond_order": 0.71, "charge": -1.02, "hydrogen_bonds_accepted": 0, "angle_from_the_leaving_atom": 105}, {"atoms": "Si2–O7", "group": "O(Si)", "length_ang": 1.63, "bond_order": 0.72, "charge": -1.02, "hydrogen_bonds_accepted": 0, "angle_from_the_leaving_atom": 114}], "highest_filled_eV": -9.947, "lowest_empty_eV": 0.745}, "etchant_with_its_waters": {"molecules": "OH⁻ + 3 H₂O", "highest_filled_eV": -9.85}}, "mechanism": "associative: the centre takes a new group, and the bond breaks afterwards", "lowest_path_found": [{"point": "the reactants' complex", "molecules": "Si₄H₁₀NO₃⁻ + 4 H₂O", "free_energy_at_25_C_kJ_per_mol": {"ωB97M-V": -8.6, "PBE0-D3(BJ)": -8.5, "r²SCAN-D4": -12.0, "LC-ωPBE-D3(BJ)": -4.1, "ωB97M-V in C-PCM": -8.8}, "energy_without_thermal_terms_by_ωB97M-V_kJ_per_mol": -84.4, "centre": "Si2", "centre's_charge": 1.82, "centre's_neighbours": [{"atoms": "Si2–N7", "group": "NH(Si), which leaves", "length_ang": 1.723, "bond_order": 0.74, "charge": -1.2, "hydrogen_bonds_accepted": 0}, {"atoms": "Si2–O1", "group": "O", "length_ang": 1.581, "bond_order": 0.99, "charge": -1.08, "hydrogen_bonds_accepted": 2, "angle_from_the_leaving_atom": 114}, {"atoms": "Si2–O3", "group": "O(Si)", "length_ang": 1.678, "bond_order": 0.62, "charge": -1.01, "hydrogen_bonds_accepted": 1, "angle_from_the_leaving_atom": 108}, {"atoms": "Si2–O5", "group": "O(Si)", "length_ang": 1.651, "bond_order": 0.68, "charge": -1.02, "hydrogen_bonds_accepted": 0, "angle_from_the_leaving_atom": 107}]}, {"point": "saddle 1", "what": "Between the two ends of its descents, Si2–O12 forms and H13 moves from O12 to O1.", "unstable_mode_per_cm": "134i", "that_mode_mostly_changes": ["Si2–O12", "O12–H13"], "free_energy_at_25_C_kJ_per_mol": {"ωB97M-V": 34.8, "PBE0-D3(BJ)": 42.1, "r²SCAN-D4": 32.2, "LC-ωPBE-D3(BJ)": 43.9, "ωB97M-V in C-PCM": 33.1}, "energy_without_thermal_terms_by_ωB97M-V_kJ_per_mol": -43.6, "centre": "Si2", "centre's_charge": 1.85, "centre's_neighbours": [{"atoms": "Si2–N7", "group": "NH(Si), which leaves", "length_ang": 1.707, "bond_order": 0.77, "charge": -1.19, "hydrogen_bonds_accepted": 0}, {"atoms": "Si2–O1", "group": "OH", "length_ang": 1.652, "bond_order": 0.74, "charge": -0.91, "hydrogen_bonds_accepted": 0, "angle_from_the_leaving_atom": 120}, {"atoms": "Si2–O3", "group": "O(Si)", "length_ang": 1.667, "bond_order": 0.65, "charge": -1.02, "hydrogen_bonds_accepted": 0, "angle_from_the_leaving_atom": 100}, {"atoms": "Si2–O5", "group": "O(Si)", "length_ang": 1.643, "bond_order": 0.69, "charge": -1.01, "hydrogen_bonds_accepted": 0, "angle_from_the_leaving_atom": 117}, {"atoms": "Si2–O12", "group": "OH", "length_ang": 2.524, "bond_order": 0.15, "charge": -0.91, "hydrogen_bonds_accepted": 2, "angle_from_the_leaving_atom": 78}], "other_changing_bonds": [{"atoms": "O12–H13", "length_ang": 2.073, "bond_order": 0.03}]}, {"point": "intermediate 1", "what": "an adduct", "molecules": "Si₄H₁₂NO₄⁻ + 3 H₂O", "free_energy_at_25_C_kJ_per_mol": {"ωB97M-V": -3.6, "PBE0-D3(BJ)": 6.3, "r²SCAN-D4": -1.7, "LC-ωPBE-D3(BJ)": 4.7, "ωB97M-V in C-PCM": -7.6}, "energy_without_thermal_terms_by_ωB97M-V_kJ_per_mol": -90.2, "centre": "Si2", "centre's_charge": 1.8, "centre's_neighbours": [{"atoms": "Si2–N7", "group": "NH(Si), which leaves", "length_ang": 1.738, "bond_order": 0.73, "charge": -1.18, "hydrogen_bonds_accepted": 0}, {"atoms": "Si2–O1", "group": "OH", "length_ang": 1.706, "bond_order": 0.64, "charge": -0.88, "hydrogen_bonds_accepted": 1, "angle_from_the_leaving_atom": 120}, {"atoms": "Si2–O3", "group": "O(Si)", "length_ang": 1.774, "bond_order": 0.52, "charge": -1.03, "hydrogen_bonds_accepted": 0, "angle_from_the_leaving_atom": 89}, {"atoms": "Si2–O5", "group": "O(Si)", "length_ang": 1.801, "bond_order": 0.5, "charge": -1.01, "hydrogen_bonds_accepted": 1, "angle_from_the_leaving_atom": 91}, {"atoms": "Si2–O10", "group": "OH", "length_ang": 1.695, "bond_order": 0.68, "charge": -0.91, "hydrogen_bonds_accepted": 0, "angle_from_the_leaving_atom": 122}]}, {"point": "saddle 2", "what": "Between the two ends of its descents, H29 moves from O12 to N7.", "unstable_mode_per_cm": "1020i", "that_mode_mostly_changes": ["O12–H29", "N7–H29"], "free_energy_at_25_C_kJ_per_mol": {"ωB97M-V": 38.3, "PBE0-D3(BJ)": 38.9, "r²SCAN-D4": 27.8, "LC-ωPBE-D3(BJ)": 41.9, "ωB97M-V in C-PCM": 34.8}, "energy_without_thermal_terms_by_ωB97M-V_kJ_per_mol": -44.8, "centre": "Si2", "centre's_charge": 1.82, "centre's_neighbours": [{"atoms": "Si2–N7", "group": "NH₂(Si), which leaves", "length_ang": 1.928, "bond_order": 0.49, "charge": -1.05, "hydrogen_bonds_accepted": 0}, {"atoms": "Si2–O1", "group": "OH", "length_ang": 1.688, "bond_order": 0.7, "charge": -0.92, "hydrogen_bonds_accepted": 0, "angle_from_the_leaving_atom": 87}, {"atoms": "Si2–O3", "group": "O(Si)", "length_ang": 1.684, "bond_order": 0.62, "charge": -1.01, "hydrogen_bonds_accepted": 0, "angle_from_the_leaving_atom": 87}, {"atoms": "Si2–O5", "group": "O(Si)", "length_ang": 1.762, "bond_order": 0.55, "charge": -1.03, "hydrogen_bonds_accepted": 0, "angle_from_the_leaving_atom": 177}, {"atoms": "Si2–O9", "group": "OH", "length_ang": 1.683, "bond_order": 0.69, "charge": -0.9, "hydrogen_bonds_accepted": 1, "angle_from_the_leaving_atom": 92}], "other_changing_bonds": [{"atoms": "N7–H29", "length_ang": 1.265, "bond_order": 0.46}, {"atoms": "O12–H29", "length_ang": 1.248, "bond_order": 0.4}]}, {"point": "intermediate 2", "what": "an adduct", "molecules": "Si₄H₁₃NO₄ + OH⁻ + 2 H₂O", "free_energy_at_25_C_kJ_per_mol": {"ωB97M-V": 28.8, "PBE0-D3(BJ)": 33.9, "r²SCAN-D4": 22.5, "LC-ωPBE-D3(BJ)": 33.9, "ωB97M-V in C-PCM": 29.0}, "energy_without_thermal_terms_by_ωB97M-V_kJ_per_mol": -55.5, "centre": "Si2", "centre's_charge": 1.83, "centre's_neighbours": [{"atoms": "Si2–N7", "group": "NH₂(Si), which leaves", "length_ang": 2.067, "bond_order": 0.36, "charge": -0.93, "hydrogen_bonds_accepted": 0}, {"atoms": "Si2–O1", "group": "OH", "length_ang": 1.687, "bond_order": 0.67, "charge": -0.89, "hydrogen_bonds_accepted": 1, "angle_from_the_leaving_atom": 83}, {"atoms": "Si2–O3", "group": "O(Si)", "length_ang": 1.732, "bond_order": 0.58, "charge": -1.03, "hydrogen_bonds_accepted": 0, "angle_from_the_leaving_atom": 174}, {"atoms": "Si2–O5", "group": "O(Si)", "length_ang": 1.676, "bond_order": 0.64, "charge": -1.02, "hydrogen_bonds_accepted": 0, "angle_from_the_leaving_atom": 83}, {"atoms": "Si2–O9", "group": "OH", "length_ang": 1.636, "bond_order": 0.79, "charge": -0.96, "hydrogen_bonds_accepted": 0, "angle_from_the_leaving_atom": 90}]}, {"point": "saddle 3", "what": "Between the two ends of its descents, Si2–N7 breaks and H27 moves from O11 to O12.", "unstable_mode_per_cm": "541i", "that_mode_mostly_changes": ["O12–H27", "O11–H27"], "free_energy_at_25_C_kJ_per_mol": {"ωB97M-V": 23.8, "PBE0-D3(BJ)": 27.8, "r²SCAN-D4": 15.6, "LC-ωPBE-D3(BJ)": 28.9, "ωB97M-V in C-PCM": 21.5}, "energy_without_thermal_terms_by_ωB97M-V_kJ_per_mol": -55.3, "note": "By ωB97M-V, with the thermal terms, it lies under a neighbouring minimum, and so is no barrier from that side.", "centre": "Si2", "centre's_charge": 1.83, "centre's_neighbours": [{"atoms": "Si2–N7", "group": "NH₂(Si), which leaves", "length_ang": 2.103, "bond_order": 0.34, "charge": -0.95, "hydrogen_bonds_accepted": 0}, {"atoms": "Si2–O1", "group": "OH", "length_ang": 1.679, "bond_order": 0.7, "charge": -0.92, "hydrogen_bonds_accepted": 0, "angle_from_the_leaving_atom": 83}, {"atoms": "Si2–O3", "group": "O(Si)", "length_ang": 1.74, "bond_order": 0.57, "charge": -1.03, "hydrogen_bonds_accepted": 0, "angle_from_the_leaving_atom": 175}, {"atoms": "Si2–O5", "group": "O(Si)", "length_ang": 1.676, "bond_order": 0.63, "charge": -1.01, "hydrogen_bonds_accepted": 0, "angle_from_the_leaving_atom": 84}, {"atoms": "Si2–O11", "group": "OH", "length_ang": 1.631, "bond_order": 0.8, "charge": -0.97, "hydrogen_bonds_accepted": 1, "angle_from_the_leaving_atom": 89}], "other_changing_bonds": [{"atoms": "O11–H27", "length_ang": 1.144, "bond_order": 0.49}, {"atoms": "O12–H27", "length_ang": 1.288, "bond_order": 0.37}]}, {"point": "the products' complex", "molecules": "Si₃H₇O₄⁻ + SiH₅N + 3 H₂O", "free_energy_at_25_C_kJ_per_mol": {"ωB97M-V": -44.6, "PBE0-D3(BJ)": -43.3, "r²SCAN-D4": -50.2, "LC-ωPBE-D3(BJ)": -38.6, "ωB97M-V in C-PCM": -44.5}, "energy_without_thermal_terms_by_ωB97M-V_kJ_per_mol": -112.3, "centre": "Si2", "centre's_charge": 1.87, "centre's_neighbours": [{"atoms": "Si2–N7", "group": "NH₂(Si), which leaves", "length_ang": 3.649, "bond_order": 0, "charge": -1.01, "hydrogen_bonds_accepted": 1}, {"atoms": "Si2–O1", "group": "OH", "length_ang": 1.642, "bond_order": 0.75, "charge": -0.94, "hydrogen_bonds_accepted": 0}, {"atoms": "Si2–O3", "group": "O(Si)", "length_ang": 1.648, "bond_order": 0.68, "charge": -1.02, "hydrogen_bonds_accepted": 0}, {"atoms": "Si2–O5", "group": "O(Si)", "length_ang": 1.655, "bond_order": 0.67, "charge": -1.02, "hydrogen_bonds_accepted": 0}, {"atoms": "Si2–O9", "group": "O", "length_ang": 1.59, "bond_order": 0.92, "charge": -1.04, "hydrogen_bonds_accepted": 3}]}], "barrier": {"at_25_C_kJ_per_mol": {"ωB97M-V": 46.8, "PBE0-D3(BJ)": 50.6, "r²SCAN-D4": 44.2, "LC-ωPBE-D3(BJ)": 48.0, "ωB97M-V in C-PCM": 43.6}, "range_over_the_methods_kJ_per_mol": 7.0, "that_range_as_percent_of_ωB97M-V's_barrier": 15, "by_ωB97M-V_it_runs": "from the reactants' complex to saddle 2", "its_parts_by_ωB97M-V_kJ_per_mol": {"energy_in_a_vacuum": 17.6, "the_continuum": 22.0, "zero_point_energy": -3.3, "thermal_enthalpy": -7.2, "minus_T_times_entropy": 17.8}, "the_same_rise_by_the_structures'_B3LYP-D4_kJ_per_mol": 68.1}, "rates": [{"celsius": 25, "barrier_by_ωB97M-V_kJ_per_mol": 46.8, "log10_of_the_rate_per_second_with_1_mol_per_L_of_etchant": {"ωB97M-V": 4.6, "PBE0-D3(BJ)": 3.9, "r²SCAN-D4": 5.1, "LC-ωPBE-D3(BJ)": 4.4, "ωB97M-V in C-PCM": 5.2}, "log10_of_the_dilute_rate_constant_from_the_separate_reactants_by_ωB97M-V_L_per_mol_s": 6.1}, {"celsius": 80, "barrier_by_ωB97M-V_kJ_per_mol": 51.3, "log10_of_the_rate_per_second_with_1_mol_per_L_of_etchant": {"ωB97M-V": 5.3, "PBE0-D3(BJ)": 4.9, "r²SCAN-D4": 6.2, "LC-ωPBE-D3(BJ)": 4.6, "ωB97M-V in C-PCM": 5.8}}], "net_reaction": {"about": "That bond's reaction with the neutral reagent, between separate molecules in the continuum with no explicit water, each at 1 mol/L but for water, which is pure. Against eight measured equilibria, ωB97M-V's net reactions are 28 kJ/mol (109%) too favourable for the four in which HF replaces a borate's OH, and 6 (47%) off on average for the rest.", "smiles": "O + O[Si](N[SiH3])(O[SiH3])O[SiH3] >> N[SiH3] + O[Si](O)(O[SiH3])O[SiH3]", "free_energy_at_25_C_kJ_per_mol": {"ωB97M-V": -36.1, "PBE0-D3(BJ)": -32.4, "r²SCAN-D4": -39.0, "LC-ωPBE-D3(BJ)": -30.1, "CCSD(T)": -35.6, "ωB97M-V in C-PCM": -40.8}, "energy_without_thermal_terms_by_ωB97M-V_kJ_per_mol": -17.5}, "starts_in_the_search": 9351, "series": ["Si(OH)–NHSiH₃, with NHSiH₃ or OSiH₃ on the centre, in which what changes is the number of OSiH₃ groups on the centre", "Si(OSiH₃)₂(OH)–NHSiH₃ with each etchant"], "structures_ang": {"the separate cluster": ["O -2.642 -0.299 -0.688", "Si -1.043 -0.126 -0.378", "N -0.275 1.007 -1.388", "Si 0.816 2.270 -0.908", "O -0.769 0.400 1.140", "Si -0.181 0.034 2.635", "O -0.471 -1.644 -0.534", "Si 0.899 -2.505 -0.849", "H -3.190 0.500 -0.712", "H -0.459 0.936 -2.390", "H 0.129 3.364 -0.174", "H 1.883 1.741 -0.023", "H 1.424 2.828 -2.140", "H 0.655 1.166 3.096", "H 0.636 -1.202 2.563", "H -1.313 -0.168 3.570", "H 1.018 -2.733 -2.309", "H 0.794 -3.804 -0.147", "H 2.089 -1.764 -0.366"], "the reactants' complex": ["O -1.034 1.345 0.854", "Si 0.270 0.452 0.818", "O 0.432 -0.306 -0.670", "Si 1.440 -0.112 -1.960", "O 0.234 -0.816 1.875", "Si 0.254 -2.454 1.953", "N 1.728 1.313 1.133", "Si 3.230 0.686 1.709", "O -3.255 -0.079 0.756", "O -1.637 2.608 -1.377", "O -2.311 0.525 -3.105", "O -2.052 -1.601 -1.223", "H -3.356 -0.520 1.612", "H 0.995 -1.052 -3.014", "H 2.841 -0.422 -1.581", "H 1.379 1.278 -2.475", "H 0.898 -2.850 3.228", "H -1.132 -2.985 1.923", "H 1.016 -3.029 0.818", "H 1.666 2.328 1.045", "H 3.396 0.804 3.184", "H 3.306 -0.753 1.360", "H 4.366 1.408 1.079", "H -2.423 0.484 0.846", "H -1.384 2.144 -0.518", "H -0.825 3.044 -1.673", "H -2.270 -0.260 -2.518", "H -2.063 1.275 -2.515", "H -1.138 -1.293 -1.057", "H -2.570 -1.164 -0.506"], "saddle 1": ["O 1.625 -1.302 1.242", "Si 0.245 -1.111 0.356", "O -0.682 -2.342 0.992", "Si -1.445 -3.680 0.429", "O 0.405 -1.597 -1.206", "Si 0.714 -0.992 -2.700", "N -0.776 0.225 0.654", "Si -2.333 0.176 1.395", "O 0.457 2.760 -1.591", "O 2.036 2.184 1.766", "O -0.147 3.746 0.948", "O 1.689 0.809 -0.418", "H 2.245 -0.591 1.006", "H -0.464 -4.702 -0.016", "H -2.257 -4.239 1.536", "H -2.340 -3.351 -0.709", "H 0.319 -2.048 -3.666", "H 2.154 -0.701 -2.897", "H -0.091 0.221 -2.978", "H -0.419 1.146 0.413", "H -3.277 -0.718 0.675", "H -2.297 -0.283 2.810", "H -2.881 1.555 1.370", "H -0.252 2.366 -2.119", "H 1.949 1.630 0.914", "H 1.838 1.567 2.485", "H 0.587 3.249 1.375", "H -0.062 3.473 0.006", "H 0.956 1.964 -1.181", "H 2.504 0.588 -0.889"], "intermediate 1": ["O 0.968 1.404 -0.011", "Si 0.942 -0.280 -0.278", "O 1.613 -0.542 1.342", "Si 2.418 0.317 2.458", "O 0.260 -0.005 -1.922", "Si 0.800 -0.435 -3.402", "N -0.443 -1.224 0.183", "Si -0.710 -1.895 1.742", "O -3.289 1.074 0.585", "O 2.305 -0.974 -1.008", "O -2.191 1.122 -1.905", "O -1.029 2.250 1.777", "H 0.712 1.898 -0.803", "H 3.632 0.973 1.895", "H 2.865 -0.606 3.537", "H 1.591 1.377 3.095", "H 0.971 -1.904 -3.557", "H -0.224 0.002 -4.390", "H 2.081 0.225 -3.770", "H -1.169 -1.366 -0.514", "H -0.783 -0.909 2.852", "H -2.049 -2.557 1.687", "H 0.258 -2.950 2.147", "H -3.418 0.153 0.855", "H -1.293 0.695 -1.919", "H 2.945 -1.293 -0.357", "H -2.920 1.023 -0.333", "H -2.705 0.650 -2.578", "H -1.834 1.824 1.406", "H -0.304 1.950 1.186"], "saddle 2": ["O -1.538 -1.965 -1.240", "Si -0.605 -0.660 -0.713", "O 0.951 -0.889 -0.113", "Si 2.420 -0.942 -0.846", "O 0.017 -0.407 -2.342", "Si -0.070 0.759 -3.469", "N -1.242 -1.039 1.066", "Si -0.192 -1.980 2.116", "O -1.221 0.906 -0.670", "O 0.700 2.037 2.640", "O 0.943 2.713 -0.074", "O -1.727 1.242 1.979", "H -1.453 -2.096 -2.195", "H 2.516 -2.057 -1.821", "H 2.773 0.329 -1.523", "H 3.413 -1.182 0.232", "H 0.539 2.042 -3.028", "H 0.674 0.301 -4.674", "H -1.472 1.043 -3.885", "H -2.164 -1.481 1.007", "H 0.393 -3.176 1.465", "H -1.028 -2.468 3.249", "H 0.874 -1.129 2.688", "H -1.606 1.180 0.194", "H 1.188 1.223 2.839", "H -0.246 1.735 2.486", "H 0.948 2.509 0.888", "H 0.228 2.141 -0.419", "H -1.501 0.068 1.620", "H -2.513 1.241 2.544"], "intermediate 2": ["O 0.679 -1.230 -1.508", "Si 0.015 0.158 -0.817", "O -0.796 0.631 -2.273", "Si -2.355 0.925 -2.648", "O 0.977 1.529 -0.776", "Si 1.012 2.885 -1.704", "N 1.158 -0.396 0.813", "Si 1.423 0.890 2.026", "O -1.338 0.082 0.099", "O 0.423 -3.702 -0.152", "O -0.078 -2.893 2.454", "O -1.504 -0.798 2.454", "H 0.377 -1.355 -2.421", "H -3.209 -0.285 -2.507", "H -2.949 2.008 -1.820", "H -2.408 1.358 -4.069", "H -0.302 3.574 -1.734", "H 1.440 2.593 -3.094", "H 2.006 3.797 -1.085", "H 0.756 -1.235 1.248", "H 0.272 1.810 2.066", "H 2.665 1.605 1.669", "H 1.591 0.250 3.352", "H -1.362 -0.247 1.089", "H 0.519 -2.859 -0.643", "H 0.265 -3.424 0.781", "H 0.654 -2.788 3.079", "H -1.337 -0.157 3.159", "H -0.653 -2.030 2.534", "H 2.059 -0.697 0.426"], "saddle 3": ["O 2.086 0.705 -1.863", "Si 1.143 0.131 -0.598", "O 2.480 -0.017 0.504", "Si 2.796 0.666 1.950", "O 0.812 -1.512 -0.582", "Si 1.371 -2.744 0.350", "N -0.384 0.187 -2.044", "Si -1.645 -1.058 -1.856", "O -1.304 0.056 2.331", "O -3.527 1.193 0.987", "O 0.247 1.129 0.331", "O -1.705 2.277 -0.555", "H -0.652 0.392 1.669", "H 1.786 0.318 2.984", "H 2.883 2.150 1.872", "H 4.114 0.159 2.416", "H 0.549 -3.934 0.015", "H 2.792 -3.057 0.059", "H 1.222 -2.462 1.798", "H 0.057 0.122 -2.966", "H -2.850 -0.609 -2.600", "H -2.004 -1.207 -0.435", "H -1.173 -2.324 -2.451", "H -0.808 1.124 -1.981", "H -3.998 0.550 0.436", "H -2.865 1.641 0.362", "H -0.656 1.699 -0.079", "H 3.007 0.832 -1.591", "H -2.159 0.362 1.957", "H -1.613 3.231 -0.420"], "the products' complex": ["O 1.684 -1.267 0.250", "Si 0.940 0.111 -0.241", "O 2.031 0.815 -1.256", "Si 2.181 1.845 -2.524", "O 0.828 1.098 1.082", "Si -0.134 2.217 1.799", "N -0.026 -2.652 1.938", "Si -0.284 -1.774 3.418", "O -0.482 -0.091 -0.925", "O -1.647 2.170 -1.711", "O -0.556 -1.096 -3.393", "O -2.242 -1.824 0.030", "H 1.134 -1.818 0.878", "H 1.878 3.236 -2.104", "H 1.260 1.464 -3.625", "H 3.580 1.775 -3.010", "H 0.195 2.257 3.243", "H -1.568 1.878 1.633", "H 0.114 3.557 1.210", "H 0.332 -3.605 2.031", "H -1.101 -2.502 4.428", "H 1.030 -1.466 4.033", "H -0.985 -0.518 3.066", "H -0.076 -0.454 -3.937", "H -1.433 2.242 -2.653", "H -1.224 1.311 -1.422", "H -0.832 -2.655 1.299", "H -0.509 -0.719 -2.467", "H -2.508 -2.365 -0.728", "H -1.581 -1.167 -0.342"]}, "run_times": ["search by a learned potential (OrbMol-v2) plus a model of solvation (30 atoms): 638 s on 32 vCPUs (AMD EPYC).", "convergence of saddles, with the descents to their ends, by B3LYP-D4 in C-PCM water, in PySCF, 4 runs (30 atoms): 858 to 1,154 s each on 16 vCPUs (AMD EPYC).", "relaxation of the lowest candidates by B3LYP-D4 in C-PCM water, in PySCF, 5 runs (30 atoms): 74 to 952 s each on 16 vCPUs (AMD EPYC).", "vibrations by B3LYP-D4 in C-PCM water, in PySCF, 7 runs (30 atoms): 585 to 862 s each on 32 vCPUs (AMD EPYC, Intel Xeon).", "def2-TZVPD single points in PySCF, in four functionals in SMD water, and in ωB97M-V also in C-PCM and a vacuum, 9 runs (30 atoms): 717 to 909 s each on 8 vCPUs (AMD EPYC, Intel Xeon).", "search by a learned potential (OrbMol-v2) plus a model of solvation, 3 runs (11 to 19 atoms): 133 to 298 s each on 16 vCPUs (AMD EPYC, Intel Xeon).", "relaxation of the lowest candidates by B3LYP-D4 in C-PCM water, in PySCF (19 atoms): 233 s on 8 vCPUs (Intel Xeon).", "vibrations by B3LYP-D4 in C-PCM water, in PySCF, 2 runs (15 to 19 atoms): 145 to 247 s each on 16 vCPUs (AMD EPYC).", "relaxation of the lowest candidates by B3LYP-D4 in C-PCM water, in PySCF, 4 runs (3 to 15 atoms): 17 to 315 s each on 4 vCPUs (AMD EPYC, Intel Xeon).", "vibrations by B3LYP-D4 in C-PCM water, in PySCF, 3 runs (3 to 11 atoms): 7 to 101 s each on 4 vCPUs (AMD EPYC).", "search by a learned potential (OrbMol-v2) plus a model of solvation, 2 runs (3 to 7 atoms): 10 to 22 s each on 4 vCPUs (AMD EPYC).", "def2-TZVPD single points in PySCF, in four functionals in SMD water, and in ωB97M-V also in C-PCM and a vacuum, 5 runs (3 to 19 atoms): 18 to 361 s each on 4 vCPUs (AMD EPYC)."]}